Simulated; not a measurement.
{"formula": "La3NbO7", "space_group": "Cmcm", "property": "spin–orbit splittings at the band edges", "method": {"name": "r²SCAN with spin–orbit coupling", "program": "dft", "known_error": "In our tests on 11 semiconductors with no atom heavier than tellurium, r²SCAN's split-off energies were typically 5% under the measured ones (in Carrier and Wei, arXiv:cond-mat/0403409), while its gaps are usually too narrow, and its spin splittings have had only one test against measurement (Sakano et al., arXiv:1205.3005)."}, "notes": ["The bands, and so the gap, were made self-consistent with spin–orbit coupling, with no atom moved.", "The crystal has an inversion, which with time reversal keeps every level twofold, so no band's spins are split.", "Coordinates of k are in the reciprocal axes of the conventional cell.", "The remaining notes are on the crystal's structure and ground state.", "A measured crystal that otherwise matches it is reported with a distortion to a lower symmetry, which the calculated one lacks.", "In a wide-gap oxide of Ti, V, Nb, Ta, Mo or W, the gap in r²SCAN is typically 0 to 15% below the measured edge of absorption, by our tests."], "structure": {"cell": {"a": 11.194, "b": 7.56, "c": 7.785}, "sites": [["La", "4a", 0, 0, 0], ["La", "8g", 0.2257, 0.3004, 0.25], ["Nb", "4b", 0, 0.5, 0], ["O", "4c", 0, 0.435, 0.25], ["O", "8g", 0.1301, 0.0254, 0.25], ["O", "16h", 0.1244, 0.3149, 0.534]], "relaxed_in": "r²SCAN", "starting_structure": "a calculated one from the Materials Project"}, "values": {"r²SCAN_gap_without_the_coupling_eV": 3.35, "r²SCAN_gap_with_the_coupling_eV": 3.34, "valence_top_at": "zone-boundary point k = (1, 0, 0)", "conduction_bottom_at": "Γ", "valence_spin_splitting_meV": 0, "valence_spin_splitting_coefficient_α_eV_Å": 0, "conduction_spin_splitting_meV": 0, "conduction_spin_splitting_coefficient_α_eV_Å": 0}, "measured": ["Measured on La3NbO7 (phase not stated): band gap 3.9 eV (powder)."], "ground_state": {"method": "r²SCAN", "program": "dft", "energy_above_hull_meV_per_atom": 0, "magnetic_order": "none"}, "notes_on_the_results": {"notes": ["Without the coupling, neither edge is a threefold level that lies clear of the other bands, so no split-off energy is given."]}, "run_times": {"this_property": ["r²SCAN+SOC single point with band energies (22 atoms, 36 k-points, with a search for the band edges): 6.1 min on 16 vCPUs (AMD EPYC)."]}}